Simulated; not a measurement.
{"formula": "Sc4Hf3NbN8", "space_group": "R-3m", "property": "plasma frequency and Fermi velocity", "method": {"name": "r²SCAN", "program": "The DFT code and BoltzTraP2 26.3.1", "known_error": "In our tests on 28 metals, its plasma frequencies missed the measured ones by 13% in the median and were mostly too high, most of all in the magnets Fe and FeSn, at 1.7 and 2.6 times the measured."}, "notes": ["BoltzTraP2 interpolated the bands from 6181 irreducible k-points. The sums over the Fermi surface are at 300 K, without spin–orbit coupling. The plasma frequency is Drude's, unscreened. All electrons are taken to have one mean free path λ, which isn't calculated. Correlations that make electrons heavier are left out."], "structure": {"cell": {"a": 6.342, "c": 15.607}, "sites": [["Sc", "3a", 0, 0, 0], ["Sc", "9e", 0.5, 0, 0], ["Hf", "9d", 0.5, 0, 0.5], ["Nb", "3b", 0, 0, 0.5], ["N", "6c", 0, 0, 0.2483], ["N", "18h", 0.1658, 0.8342, 0.0842]], "relaxed_in": "r²SCAN", "starting_structure": "a calculated one from the Alexandria database"}, "values": {"plasma_frequency_eV": 5.17, "rms_fermi_velocity_1e5_m_per_s": 6.64, "resistivity_times_mean_free_path_1e-16_ohm_m2": 13.0, "lowest_plasma_frequency_eV": 4.88, "highest_plasma_frequency_eV": 5.32, "resistivity_times_mean_free_path_along_best_axis_1e-16_ohm_m2": 12.3, "resistivity_times_mean_free_path_along_worst_axis_1e-16_ohm_m2": 14.7}, "ground_state": {"method": "r²SCAN", "program": "dft", "energy_above_hull_meV_per_atom": 38, "magnetic_order": "none"}, "notes_on_the_results": {"notes": ["The plasma frequency is 5.32 eV in the ab plane and 4.88 along c, with a root mean square of 5.17. On their own k-mesh, these sums have 0.26 states per eV and atom at the Fermi level.", "The resistivity times λ is 12.3 × 10⁻¹⁶ Ω m² in the ab plane and 14.7 along c, with a harmonic mean of 13.0."]}, "run_times": {"this_property": ["r²SCAN single point with band energies, 16 runs (16 atoms, 6×6×6 k-mesh): from 9 s (bands at 49 k-points) to 46 s (bands at 1,236 k-points) on 16 vCPUs (AMD EPYC), summing to 8.0 min.", "BoltzTraP2, band interpolation and Boltzmann transport, 5 runs (16 atoms, 6 bands): from 8 s (49 irreducible k-points) to 46 s (2,255 irreducible k-points) on 4 vCPUs (AMD EPYC), summing to 84 s.", "BoltzTraP2, band interpolation and Boltzmann transport (16 atoms, 6 bands, 6,181 irreducible k-points): 2.7 min on 32 vCPUs (AMD EPYC).", "Together these used 3.7 vCPU-hours."]}}